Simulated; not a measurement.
{"formula": "AgCuCdSiS4", "space_group": "I-4", "property": "point defect", "of": {"defect": "Li on Cd's site"}, "method": {"name": "r²SCAN supercell at one k-point, searched from several starting structures in PBEsol, corrected for its size, and set against HSE06's band edges", "program": "VASP 6.6.1, with our DFT code for the band edges and the permittivity, and pydefect 0.10.1 for the correction", "known_error": "Twenty-four acceptors' levels were 0.26 eV from measured ones on average, and mostly too deep; formation energies were 0.5 eV off for Schottky and Frenkel pairs, nearly all in halides, and a like calculation of neutral oxygen vacancies was 0.8 eV off."}, "notes": ["Charges from +1 to −1 were calculated, in a supercell of 48 atoms whose images lie 10.3 Å apart. There, at one mean-value k-point, away from Γ, VASP relaxed eight defect structures with PBEsol, and then, with r²SCAN, the best at each charge that the defect held. A relaxation stops, often at its first step in the second functional, once it is predicted to gain under 4 meV more in the first or 8 meV in the second, and that gain is counted. One that runs out of steps may have up to 50 meV left. The size correction (after Kumagai and Oba) uses a static permittivity of 8.5 to 9.9 by axis.", "Only the nearest neighbours are listed, so longer bonds may be left out.", "The remaining notes are on the crystal's structure and ground state.", "r²SCAN puts Cu's and Ag's filled d levels too high, so such a compound's gap is typically 0.6 to 1.1 eV too narrow, and can close."], "values": {"host_band_gap_eV": 2.12, "stable_charges": [0, -1], "transition_levels": [{"charges": "0/-1", "above_valence_band_eV": 0.15, "below_conduction_band_eV": 1.97, "kind": "shallow acceptor"}], "formation_energy_with_fermi_level_at_valence_band_top_eV": {"0": 0.94, "-1": 1.09}, "formation_energy_with_fermi_level_in_mid_gap_eV": 0.04, "growth_for_these_energies": {"favours_the_defect": "most", "chemical_potentials_from_elements_at_0_K_eV": {"Li": -2.26, "Cd": -1.1}, "in_equilibrium_with": ["the phases into which the crystal would decompose, in its place", "solid Cu₂CdSiS₄ from the Materials Project", "solid Cu₃SiS₄ from Alexandria", "solid Li₂CdSiS₄ from Alexandria"]}}, "structure": {"cell": {"a": 5.555, "c": 10.663}, "sites": [["Ag", "2a", 0, 0, 0], ["Cu", "2b", 0, 0, 0.5], ["Cd", "2c", 0, 0.5, 0.25], ["Si", "2d", 0, 0.5, 0.75], ["S", "8g", 0.1992, 0.2644, 0.6291]], "relaxed_in": "r²SCAN", "starting_structure": "a calculated one from the Open Quantum Materials Database"}, "ground_state": {"method": "r²SCAN", "program": "our DFT code", "energy_above_hull_meV_per_atom": 11, "magnetic_order": "none"}, "notes_on_the_results": {"notes": ["Aligned by the mean electrostatic potential, HSE06's valence-band top lies 0.68 eV below r²SCAN's, and its conduction-band bottom 0.17 eV above r²SCAN's, whose gap is 1.27 eV with the supercell's settings. Unless it is said below, a deep level stays put while those edges move, so its depth changes by that edge's shift.", "The level (0/−1) is shallow: no deeper state of its hole was found by a search that began in PBEsol, and a hydrogen-like model with a calculated band mass of 0.95 free-electron masses binds it by roughly 0.15 eV.", "At a charge of −1, it has 4 S at 2.51 Å, where Cd had 4 S at 2.57 Å.", "These energies put the crystal 11 meV per atom above its competing phases of other formulas, which is within the functional's error, so it is taken as level with them, which narrows the chemical potentials' range or fixes them.", "With the Fermi level less than 1.02 eV below the conduction-band bottom its energy is below zero, so it would form until it had pushed the Fermi level back."]}, "run_times": {"this_property": ["Our DFT code, r²SCAN single point (8 atoms, 4×4×4 k-mesh): 8 s on 4 vCPUs (AMD EPYC).", "Our DFT code, HSE06 single point with band energies (8 atoms, 5×5×5 k-mesh, bands at 1 k-point): 57 s on 16 vCPUs (AMD EPYC).", "Our DFT code, r²SCAN single point with band energies (8 atoms, 128 k-points, bands at 4 k-points): 10 s on 4 vCPUs (AMD EPYC).", "Our DFT code, r²SCAN DFPT Γ-point phonons, permittivity and Born charges with their ground state (8 atoms, 128 k-points, further k-points of its own for the field's response): 43 s on 16 vCPUs (AMD EPYC).", "pydefect, finite-size charge corrections, 7 runs: 2 to 3 s each on 4 vCPUs (AMD EPYC), summing to 18 s.", "Its runs, timed or not, include those on the perfect crystal, and any on an element, but not those behind its hull of competing phases."]}}